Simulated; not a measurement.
{"material": "Ga(010) on ZrO₂(111) (baddeleyite structure)", "family": "metal films on oxides and halides", "design": {"metal": "Ga(010)", "substrate": "ZrO2(111)"}, "interface": "Ga(010) on ZrO₂(111) (baddeleyite structure)", "metal_structure": "α-gallium", "model": "A clean film on a clean face, at 0 K. It is strained to a common cell with at least six of its atoms to a layer, and never to a smaller one or a multiple of that, even where the two lattices match, so it usually meets the face at many different sites. The work of adhesion is the work to part them, or twice the metal's surface energy if that is less. The contact angle follows from it by the Young–Dupré equation.", "method": "r²SCAN+rVV10 with PAW at 450 eV, in the DFT code. The learned potential PET-MAD searched for the face's reconstruction and the film's placing, and DFT relaxed the lowest that it found, with the ceramic's lower half held and the film's outer layers rigid. There is no dipole correction. Each material's crystal and surface energy, and an insulator's band edges, were calculated once beforehand, and aren't among this design's timed runs.", "check_against_measurements": {"summary": "The work of adhesion was compared with published wetting, mostly read at second hand (Harding 1970, Ogino 1973, Li 1992, Gladkikh 2015, and others). Nearly all is of liquid drops, whose works were divided by 0.78, the median ratio of the liquids' measured tensions to the calculated surface energies. On 46 pairs, changes were 0.73 J/m² off, against 0.84 for predicting none, but changes of substrate alone were no better than predicting none, and Fe, Co and Ni on silica came out about 1 J/m² too low. So the least change is supported only for a change of metal. A single contact angle, fitted to all pairs, does better, at 0.60. Pairs that reacted in the laboratory were left out, though some are allowed here, such as Ti on MgO. The angle was not scored, and the height and the barrier are unchecked. Three pairs that were found later, on Y₂O₃ and BaTiO₃, were missed by 0.4 to 0.6 J/m², and leave those figures nearly as they are. Only 16 of the listed crystals were compared, so the rest are unchecked, as are films of Sb, Bi and compounds.", "properties": {"work of adhesion": {"bar": "missed, with an error in a change of 0.73 J/m² where at most 0.45 was allowed, and 73% of signs right where 80% were needed", "least_change_taken_as_resolved": "0.8 J/m²"}}, "failed": {"a work of adhesion's change between two substrates": "an error in a change of 0.68 J/m², against a bar of 0.45 and 0.60 for predicting no change"}}, "known_limit": "The work to part is the strained film's, while the metal's surface energy is the unstrained one. The contact angle, the cap on the work of adhesion and any interface energy therefore mix the two, and may be biased where the strain changes the film's area by over 5%, as it does in this cell. The size of that bias wasn't calculated.", "caution": "Some of these results are doubtful; see the notes after them.", "work_of_adhesion_J_per_m2": 0.71, "work_to_part_J_per_m2": 0.71, "work_to_part_before_sides_relax_J_per_m2": 1.31, "work_to_part_by_PET_MAD_J_per_m2": 0.45, "given_back_as_sides_relax_J_per_m2": {"film": 0.27, "ceramic": 0.34}, "contact_angle_degrees": 118, "metal_surface_energy_J_per_m2": 1.32, "ceramic_surface_energy_mean_of_both_faces_J_per_m2": 1.57, "first_layer_above_highest_ceramic_atom_angstrom": 1.55, "first_layer_to_nearest_ceramic_atom": {"Ga–O": {"least_angstrom": 1.95, "mean_angstrom": 2.46, "film_atoms": 16, "film_atoms_near_the_least": 8, "near_means_within_angstrom": 0.35}, "Ga–Zr": {"least_angstrom": 2.94, "mean_angstrom": 3.14, "film_atoms": 16, "film_atoms_near_the_least": 13, "near_means_within_angstrom": 0.35}}, "in_the_top_angstrom_of_a_cell_of_the_bare_face": "4 O and 1 Zr", "area_angstrom2": 148.3, "film_principal_strains": [-0.0156, -0.0602], "angle_as_laid_between_film_shortest_in_plane_bond_and_face_shortest_repeat_degrees": 21.7, "k_mesh": [3, 2, 1], "electron_barrier_with_HSE06_edges_eV": 1.3, "ceramic_HSE06_gap_on_its_mesh_eV": 5.23, "barrier_range_over_the_middle_atoms_eV": 1.03, "barrier_definition": "The bulk's HSE06 conduction edge, lined up on the electrostatic potential at the slab's middle atoms, less the slab's r²SCAN+rVV10 Fermi level. The range is the span of those atoms' line-ups. That span is between single sites of a thin, relaxed slab, and isn't the mean's error. In 173 test designs the innermost atoms alone moved the mean by at most about 0.25 eV.", "bulk_HSE06_and_r2SCAN_edges_seconds_on_16_CPUs": 103, "crystals": ["ZrO₂ is indexed in P21/c, with a = 5.131 Å, b = 5.232 Å, c = 5.290 Å, β = 99.2°, as DFT relaxed it.", "Ga is indexed in Cmce, with a = 4.461 Å, b = 7.564 Å, c = 4.491 Å, as DFT relaxed it."], "structure_relaxed_by_PET_MAD": {"cell_angstrom": [[-10.472, 6.743, 0.0], [-11.512, -6.743, 0.0], [0.0, 0.0, 29.962]], "elements": ["O", "O", "O", "O", "O", "O", "O", "O", "O", "O", "O", "O", "Zr", "Zr", "Zr", "Zr", "Zr", "Zr", "Zr", "Zr", "Zr", "Zr", "Zr", "Zr", "O", "O", "O", "O", "O", "O", "O", "O", "O", "O", "O", "O", "O", "O", "O", "O", "O", "O", "O", "O", "O", "O", "O", "O", "Zr", "Zr", "Zr", "Zr", "Zr", "Zr", "Zr", "Zr", "Zr", "Zr", "Zr", "Zr", "O", "O", "O", "O", "O", "O", "O", "O", "O", "O", "O", "O", "O", "O", "O", "O", "O", "O", "O", "O", "O", "O", "O", "O", "Zr", "Zr", "Zr", "Zr", "Zr", "Zr", "Zr", "Zr", "Zr", "Zr", "Zr", "Zr", "O", "O", "O", "O", "O", "O", "O", "O", "O", "O", "O", "O", "Ga", "Ga", "Ga", "Ga", "Ga", "Ga", "Ga", "Ga", "Ga", "Ga", "Ga", "Ga", "Ga", "Ga", "Ga", "Ga", "Ga", "Ga", "Ga", "Ga", "Ga", "Ga", "Ga", "Ga", "Ga", "Ga", "Ga", "Ga", "Ga", "Ga", "Ga", "Ga", "Ga", "Ga", "Ga", "Ga", "Ga", "Ga", "Ga", "Ga", "Ga", "Ga", "Ga", "Ga", "Ga", "Ga", "Ga", "Ga", "Ga", "Ga", "Ga", "Ga", "Ga", "Ga", "Ga", "Ga", "Ga", "Ga", "Ga", "Ga", "Ga", "Ga", "Ga", "Ga", "Ga", "Ga", "Ga", "Ga", "Ga", "Ga", "Ga", "Ga", "Ga", "Ga", "Ga", "Ga", "Ga", "Ga", "Ga", "Ga", "Ga", "Ga", "Ga", "Ga", "Ga", "Ga", "Ga", "Ga", "Ga", "Ga", "Ga", "Ga", "Ga", "Ga", "Ga", "Ga"], "positions_angstrom": [[-11.336, 3.567, 5.5], [-15.52, -3.177, 5.5], [-8.192, -3.177, 5.5], [-15.732, 2.902, 5.769], [-8.403, 2.902, 5.769], [-12.588, -3.841, 5.769], [-3.177, -1.284, 5.839], [-17.834, -1.284, 5.839], [-10.505, -1.284, 5.839], [-6.686, -0.474, 6.024], [-9.83, 6.27, 6.024], [-14.014, -0.474, 6.024], [-11.669, 5.273, 6.437], [-15.854, -1.471, 6.437], [-8.526, -1.471, 6.437], [-4.935, -1.862, 6.503], [-8.079, 4.881, 6.503], [-12.264, -1.862, 6.503], [-10.31, 2.312, 6.693], [-14.494, -4.432, 6.693], [-17.638, 2.312, 6.693], [-14.295, 1.599, 6.773], [-6.967, 1.599, 6.773], [-11.151, -5.144, 6.773], [-8.874, 0.697, 7.093], [-1.545, 0.697, 7.093], [-16.202, 0.697, 7.093], [-12.226, 1.574, 7.156], [-4.898, 1.574, 7.156], [-9.082, -5.169, 7.156], [-10.03, 4.116, 7.619], [-14.214, -2.627, 7.619], [-6.886, -2.627, 7.619], [-14.348, 3.471, 7.751], [-7.02, 3.471, 7.751], [-11.204, -3.272, 7.751], [-4.719, -0.917, 8.326], [-19.375, -0.917, 8.326], [-12.047, -0.917, 8.326], [-12.206, 5.175, 8.499], [-16.39, -1.568, 8.499], [-9.062, -1.568, 8.499], [-14.226, 0.945, 8.73], [-6.898, 0.945, 8.73], [-11.082, -5.798, 8.73], [-10.292, 1.859, 8.908], [-2.964, 1.859, 8.908], [-17.62, 1.859, 8.908], [-12.204, 0.882, 9.282], [-4.876, 0.882, 9.282], [-19.532, 0.882, 9.282], [-8.779, 0.402, 9.359], [-1.451, 0.402, 9.359], [-16.107, 0.402, 9.359], [-14.085, 4.445, 9.516], [-18.27, -2.299, 9.516], [-10.941, -2.299, 9.516], [-10.636, 3.965, 9.629], [-14.814, -2.789, 9.614], [-7.478, -2.777, 9.634], [-12.503, 3.014, 10.012], [-5.188, 2.992, 9.998], [-9.359, -3.741, 10.012], [-5.475, -2.846, 10.204], [-8.626, 3.937, 10.208], [-12.822, -2.811, 10.187], [-3.303, -0.358, 10.397], [-17.965, -0.331, 10.375], [-10.65, -0.348, 10.372], [-10.816, 5.773, 10.556], [-15.04, -0.986, 10.55], [-7.674, -0.978, 10.56], [-8.432, 1.418, 11.181], [-12.57, -5.337, 11.191], [-15.74, 1.394, 11.198], [-12.778, 0.798, 11.335], [-5.424, 0.785, 11.348], [-20.105, 0.782, 11.325], [-10.619, 3.307, 11.788], [-14.781, -3.523, 11.71], [-7.464, -3.575, 11.751], [-13.995, 4.072, 11.897], [-6.626, 4.137, 11.828], [-10.862, -2.661, 11.819], [-15.917, 3.181, 12.238], [-8.565, 3.227, 12.205], [-12.761, -3.544, 12.198], [-12.472, 2.628, 12.245], [-5.134, 2.641, 12.218], [-9.358, -4.1, 12.235], [-7.385, -0.031, 12.385], [0.007, -0.055, 12.352], [-14.764, -0.113, 12.362], [-3.918, -0.522, 12.419], [-18.496, -0.496, 12.37], [-11.258, -0.493, 12.41], [-5.789, -1.437, 12.613], [-8.833, 5.362, 12.728], [-13.123, -1.4, 12.661], [-1.881, -0.618, 13.006], [-16.56, -0.623, 13.062], [-9.24, -0.642, 12.88], [-14.345, 1.717, 13.363], [-7.004, 1.939, 13.204], [-11.158, -4.871, 13.328], [-11.324, 1.258, 13.415], [-4.066, 1.217, 13.502], [-18.864, 1.118, 13.547], [-24.129, 3.708, 14.969], [-18.768, 0.89, 15.449], [-28.51, 2.758, 14.997], [-23.197, -0.586, 14.932], [-21.883, -4.848, 15.001], [-26.86, -1.473, 15.142], [-25.786, -5.283, 15.336], [-31.188, -2.02, 14.466], [-16.165, -2.294, 15.042], [-21.497, 1.276, 15.258], [-20.3, -2.918, 15.256], [-25.518, 0.827, 15.35], [-24.026, -3.282, 15.231], [-29.36, -0.363, 15.401], [-28.251, -4.062, 15.15], [-33.611, -1.342, 15.343], [-23.28, 1.964, 16.94], [-17.93, -1.583, 16.793], [-27.552, 0.909, 16.876], [-22.183, -2.484, 16.927], [-31.611, -0.31, 16.744], [-26.186, -3.312, 16.919], [-25.348, -7.695, 16.702], [-30.33, -3.888, 16.973], [-25.674, 2.905, 16.903], [-20.344, -0.662, 16.766], [-30.042, 1.819, 16.876], [-24.579, -1.317, 16.885], [-23.535, -5.707, 16.801], [-28.53, -2.178, 16.961], [-16.209, 0.324, 16.651], [-21.185, 3.603, 16.864], [-25.871, 3.382, 19.256], [-20.635, 0.01, 19.256], [-19.586, -4.204, 19.256], [-24.822, -0.832, 19.256], [-23.773, -5.047, 19.256], [-29.009, -1.676, 19.256], [-27.96, -5.89, 19.256], [-33.196, -2.518, 19.256], [-24.123, 5.194, 19.256], [-18.887, 1.823, 19.256], [-17.838, -2.392, 19.256], [-23.074, 0.98, 19.256], [-22.026, -3.235, 19.256], [-27.262, 0.137, 19.256], [-26.213, -4.078, 19.256], [-31.449, -0.706, 19.256], [-25.346, 1.275, 20.68], [-20.11, -2.097, 20.68], [-29.534, 0.432, 20.68], [-24.298, -2.94, 20.68], [-33.721, -0.411, 20.68], [-28.485, -3.783, 20.68], [-15.923, -1.254, 20.68], [-21.159, 2.118, 20.68], [-23.599, 3.087, 20.68], [-18.363, -0.285, 20.68], [-27.786, 2.244, 20.68], [-22.55, -1.128, 20.68], [-21.501, -5.342, 20.68], [-26.737, -1.971, 20.68], [-25.688, -6.185, 20.68], [-30.924, -2.814, 20.68], [-23.777, 3.804, 23.037], [-18.541, 0.432, 23.037], [-27.964, 2.961, 23.037], [-22.728, -0.411, 23.037], [-21.68, -4.626, 23.037], [-26.916, -1.254, 23.037], [-25.867, -5.469, 23.037], [-31.103, -2.097, 23.037], [-15.745, -1.971, 23.037], [-20.981, 1.401, 23.037], [-19.932, -2.814, 23.037], [-25.168, 0.558, 23.037], [-24.119, -3.656, 23.037], [-29.355, -0.285, 23.037], [-28.306, -4.499, 23.037], [-33.542, -1.128, 23.037], [-23.253, 1.696, 24.462], [-18.017, -1.676, 24.462], [-27.44, 0.853, 24.462], [-22.204, -2.518, 24.462], [-31.627, 0.01, 24.462], [-26.391, -3.361, 24.462], [-25.342, -7.576, 24.462], [-30.578, -4.204, 24.462], [-25.692, 2.666, 24.462], [-20.456, -0.706, 24.462], [-29.88, 1.823, 24.462], [-24.644, -1.549, 24.462], [-23.595, -5.764, 24.462], [-28.831, -2.392, 24.462], [-16.269, 0.137, 24.462], [-21.505, 3.508, 24.462]]}, "structure_relaxed_by_DFT": {"cell_angstrom": [[-10.472, 6.743, 0.0], [-11.512, -6.743, 0.0], [0.0, 0.0, 29.962]], "elements": ["O", "O", "O", "O", "O", "O", "O", "O", "O", "O", "O", "O", "Zr", "Zr", "Zr", "Zr", "Zr", "Zr", "Zr", "Zr", "Zr", "Zr", "Zr", "Zr", "O", "O", "O", "O", "O", "O", "O", "O", "O", "O", "O", "O", "O", "O", "O", "O", "O", "O", "O", "O", "O", "O", "O", "O", "Zr", "Zr", "Zr", "Zr", "Zr", "Zr", "Zr", "Zr", "Zr", "Zr", "Zr", "Zr", "O", "O", "O", "O", "O", "O", "O", "O", "O", "O", "O", "O", "O", "O", "O", "O", "O", "O", "O", "O", "O", "O", "O", "O", "Zr", "Zr", "Zr", "Zr", "Zr", "Zr", "Zr", "Zr", "Zr", "Zr", "Zr", "Zr", "O", "O", "O", "O", "O", "O", "O", "O", "O", "O", "O", "O", "Ga", "Ga", "Ga", "Ga", "Ga", "Ga", "Ga", "Ga", "Ga", "Ga", "Ga", "Ga", "Ga", "Ga", "Ga", "Ga", "Ga", "Ga", "Ga", "Ga", "Ga", "Ga", "Ga", "Ga", "Ga", "Ga", "Ga", "Ga", "Ga", "Ga", "Ga", "Ga", "Ga", "Ga", "Ga", "Ga", "Ga", "Ga", "Ga", "Ga", "Ga", "Ga", "Ga", "Ga", "Ga", "Ga", "Ga", "Ga", "Ga", "Ga", "Ga", "Ga", "Ga", "Ga", "Ga", "Ga", "Ga", "Ga", "Ga", "Ga", "Ga", "Ga", "Ga", "Ga", "Ga", "Ga", "Ga", "Ga", "Ga", "Ga", "Ga", "Ga", "Ga", "Ga", "Ga", "Ga", "Ga", "Ga", "Ga", "Ga", "Ga", "Ga", "Ga", "Ga", "Ga", "Ga", "Ga", "Ga", "Ga", "Ga", "Ga", "Ga", "Ga", "Ga", "Ga", "Ga"], "positions_angstrom": [[-11.336, 3.567, 5.5], [-15.52, -3.177, 5.5], [-8.192, -3.177, 5.5], [-15.732, 2.902, 5.769], [-8.403, 2.902, 5.769], [-12.588, -3.841, 5.769], [-3.177, -1.284, 5.839], [-17.834, -1.284, 5.839], [-10.505, -1.284, 5.839], [-6.686, -0.474, 6.024], [-9.83, 6.27, 6.024], [-14.014, -0.474, 6.024], [-11.669, 5.273, 6.437], [-15.854, -1.471, 6.437], [-8.526, -1.471, 6.437], [-4.935, -1.862, 6.503], [-8.079, 4.881, 6.503], [-12.264, -1.862, 6.503], [-10.31, 2.312, 6.693], [-14.494, -4.432, 6.693], [-17.638, 2.312, 6.693], [-14.295, 1.599, 6.773], [-6.967, 1.599, 6.773], [-11.151, -5.144, 6.773], [-8.874, 0.697, 7.093], [-1.545, 0.697, 7.093], [-16.202, 0.697, 7.093], [-12.226, 1.574, 7.156], [-4.898, 1.574, 7.156], [-9.082, -5.169, 7.156], [-10.03, 4.116, 7.619], [-14.214, -2.627, 7.619], [-6.886, -2.627, 7.619], [-14.348, 3.471, 7.751], [-7.02, 3.471, 7.751], [-11.204, -3.272, 7.751], [-4.719, -0.917, 8.326], [-19.375, -0.917, 8.326], [-12.047, -0.917, 8.326], [-12.206, 5.175, 8.499], [-16.39, -1.568, 8.499], [-9.062, -1.568, 8.499], [-14.226, 0.945, 8.73], [-6.898, 0.945, 8.73], [-11.082, -5.798, 8.73], [-10.292, 1.859, 8.908], [-2.964, 1.859, 8.908], [-17.62, 1.859, 8.908], [-12.204, 0.882, 9.282], [-4.876, 0.882, 9.282], [-19.532, 0.882, 9.282], [-8.779, 0.402, 9.359], [-1.451, 0.402, 9.359], [-16.107, 0.402, 9.359], [-14.085, 4.445, 9.516], [-18.27, -2.299, 9.516], [-10.941, -2.299, 9.516], [-10.634, 3.963, 9.638], [-14.804, -2.792, 9.63], [-7.472, -2.778, 9.649], [-12.507, 3.008, 9.988], [-5.189, 2.993, 9.982], [-9.361, -3.742, 9.995], [-5.466, -2.871, 10.165], [-8.626, 3.942, 10.173], [-12.814, -2.814, 10.164], [-3.299, -0.355, 10.382], [-17.968, -0.33, 10.365], [-10.658, -0.342, 10.354], [-10.819, 5.772, 10.549], [-15.042, -0.991, 10.545], [-7.672, -0.983, 10.544], [-8.439, 1.414, 11.148], [-12.562, -5.337, 11.156], [-15.767, 1.372, 11.178], [-12.779, 0.804, 11.324], [-5.405, 0.783, 11.328], [-20.084, 0.79, 11.31], [-10.611, 3.293, 11.745], [-14.764, -3.558, 11.675], [-7.455, -3.589, 11.728], [-13.984, 4.085, 11.847], [-6.628, 4.142, 11.79], [-10.852, -2.652, 11.787], [-15.895, 3.173, 12.224], [-8.549, 3.222, 12.18], [-12.737, -3.545, 12.199], [-12.464, 2.639, 12.237], [-5.122, 2.649, 12.215], [-9.342, -4.091, 12.233], [-7.378, -0.029, 12.378], [0.024, -0.042, 12.332], [-14.751, -0.113, 12.354], [-3.924, -0.525, 12.411], [-18.5, -0.492, 12.371], [-11.256, -0.481, 12.409], [-5.785, -1.451, 12.543], [-8.838, 5.37, 12.682], [-13.136, -1.406, 12.613], [-1.859, -0.576, 13.025], [-16.553, -0.661, 13.071], [-9.246, -0.629, 12.852], [-14.384, 1.753, 13.306], [-7.011, 1.955, 13.161], [-11.173, -4.856, 13.294], [-11.324, 1.277, 13.404], [-4.084, 1.212, 13.485], [-18.879, 1.111, 13.549], [-24.205, 3.689, 14.929], [-18.776, 0.838, 15.477], [-28.563, 2.743, 14.999], [-23.229, -0.511, 14.947], [-21.993, -4.915, 15.081], [-26.832, -1.472, 15.127], [-25.879, -5.282, 15.315], [-31.209, -2.018, 14.435], [-16.224, -2.272, 14.759], [-21.492, 1.337, 15.277], [-20.381, -2.971, 15.131], [-25.556, 0.877, 15.338], [-24.134, -3.233, 15.135], [-29.379, -0.342, 15.319], [-28.343, -3.966, 15.079], [-33.676, -1.395, 15.25], [-23.36, 2.062, 16.945], [-17.922, -1.692, 16.695], [-27.619, 0.879, 16.866], [-22.228, -2.587, 16.877], [-31.654, -0.378, 16.698], [-26.248, -3.32, 16.918], [-25.435, -7.739, 16.639], [-30.359, -3.89, 16.948], [-25.859, 2.98, 16.845], [-20.358, -0.779, 16.728], [-30.168, 1.8, 16.836], [-24.619, -1.332, 16.875], [-23.669, -5.775, 16.784], [-28.584, -2.134, 16.924], [-16.296, 0.319, 16.597], [-21.2, 3.622, 16.836], [-25.861, 3.372, 19.241], [-20.625, 0.001, 19.241], [-19.576, -4.214, 19.241], [-24.812, -0.842, 19.241], [-23.764, -5.057, 19.241], [-28.999, -1.685, 19.241], [-27.951, -5.9, 19.241], [-33.186, -2.528, 19.241], [-24.114, 5.184, 19.241], [-18.878, 1.813, 19.241], [-17.829, -2.402, 19.241], [-23.065, 0.97, 19.241], [-22.016, -3.245, 19.241], [-27.252, 0.127, 19.241], [-26.203, -4.088, 19.241], [-31.439, -0.716, 19.241], [-25.337, 1.265, 20.666], [-20.101, -2.107, 20.666], [-29.524, 0.422, 20.666], [-24.288, -2.95, 20.666], [-33.711, -0.421, 20.666], [-28.475, -3.793, 20.666], [-15.914, -1.264, 20.666], [-21.15, 2.108, 20.666], [-23.589, 3.077, 20.666], [-18.353, -0.295, 20.666], [-27.776, 2.234, 20.666], [-22.54, -1.138, 20.666], [-21.492, -5.352, 20.666], [-26.728, -1.98, 20.666], [-25.679, -6.195, 20.666], [-30.915, -2.823, 20.666], [-23.768, 3.794, 23.023], [-18.532, 0.422, 23.023], [-27.955, 2.951, 23.023], [-22.719, -0.421, 23.023], [-21.67, -4.636, 23.023], [-26.906, -1.264, 23.023], [-25.857, -5.478, 23.023], [-31.093, -2.107, 23.023], [-15.735, -1.98, 23.023], [-20.971, 1.391, 23.023], [-19.922, -2.823, 23.023], [-25.158, 0.548, 23.023], [-24.11, -3.666, 23.023], [-29.346, -0.295, 23.023], [-28.297, -4.509, 23.023], [-33.533, -1.138, 23.023], [-23.243, 1.686, 24.448], [-18.007, -1.685, 24.448], [-27.43, 0.844, 24.448], [-22.194, -2.528, 24.448], [-31.617, 0.001, 24.448], [-26.382, -3.371, 24.448], [-25.333, -7.586, 24.448], [-30.569, -4.214, 24.448], [-25.683, 2.656, 24.448], [-20.447, -0.716, 24.448], [-29.87, 1.813, 24.448], [-24.634, -1.559, 24.448], [-23.585, -5.774, 24.448], [-28.821, -2.402, 24.448], [-16.26, 0.127, 24.448], [-21.496, 3.499, 24.448]]}, "notes_on_the_results": {"warnings": ["Ga(010) is a costly face of α-Ga (1.32 J/m², against 0.75 for (100) by the same method), so it overstates how strongly gallium can hold."]}, "run_times": ["search of a film's placings with PET-MAD (204 atoms): 327 s on 16 vCPUs (AMD EPYC).", "r²SCAN+rVV10 relaxation of a slab, 6 runs (96 to 204 atoms): 86 to 1,468 s each on 16 vCPUs (AMD EPYC, Intel Xeon).", "r²SCAN+rVV10 levels of a slab (204 atoms): 192 s on 16 vCPUs (AMD EPYC)."]}